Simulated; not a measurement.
{"formula": "BaCr5Se8", "space_group": "C2/m", "property": "relaxed structure and formation energy", "method": {"name": "r²SCAN", "program": "dft", "known_error": "On magnetic metals in our tests, it missed measured formation enthalpies by 0.08 eV per atom and volumes by 2% on average. Its competing phases and elements may have used any of our builds. Put on one zero, their energies agreed within 0.13 meV per atom in nine of ten, but about one magnetic run in fifty ended in another state."}, "notes": ["A learned potential took the relaxation's first steps, and DFT finished it. No distortion of lower symmetry was looked for, except any that an order of spins or orbitals brings, so the crystal may be unstable against one.", "The hull is built from a list of measured and predicted phases of these elements, in the same method. Most of those were relaxed by a learned potential and then loosely by DFT, which in a few left the potential's cell as it was.", "In our tests the cohesive energies of 22 transition metals missed by 0.4 eV per atom on average, and a compound carries its elements' errors in proportion.", "The states at the Fermi level are averaged over about 0.1 eV.", "A label such as Cr1 counts that element's sites, in the structure's order.", "The formation energy is relative to bcc Ba, antiferromagnetic bcc Cr and trigonal Se.", "Our list of phases has no other structure of this formula, so none was compared.", "Without a U, r²SCAN can turn an insulating sulfide or selenide with moments into a metal, as r²SCAN did GaV₄S₈ in our tests, though most such metals had no gap in HSE06 either.", "r²SCAN can give a metal moments that are too large, or that the real one lacks, and can choose the wrong order.", "r²SCAN's large moments on Cr made several metals' volumes over 5% too large in our tests."], "values": {"formation_energy_eV_per_atom": -1.037, "energy_above_hull_meV_per_atom": 25, "cohesive_energy_eV_per_atom": 3.87, "band_gap_eV": 0.0, "states_at_fermi_level_per_eV_per_atom": 0.32, "unenhanced_sommerfeld_coefficient_mJ_per_K2_per_mol_of_atoms": 0.76, "density_g_per_cm3": 5.63, "volume_Å3_per_atom": 21.69, "magnetic_order": "ferromagnetic", "kind_of_order_is_decided_in_this_method": true, "net_moment_μB_per_formula_unit": 16.0, "dimensions_of_bonding": 3, "is_polar": false, "nearest_neighbours_Å": {"Cr–Se": 2.53, "Ba–Se": 3.4}, "neighbours": {"Ba": "10 Se (4 at 3.40 and 6 at 3.66 Å)", "Cr1": "6 Se (4 at 2.53 and 2 at 2.55 Å) [CrSe₆ octahedron, angles 84 to 96°]", "Cr2 and Cr3": "6 Se at 2.53 to 2.67 Å [CrSe₆ octahedron, angles 84 to 98°]", "Se1": "4 Cr (2 at 2.53, 1 at 2.54 and 1 at 2.56 Å) and 1 Ba at 3.66 Å", "Se2": "5 Cr (1 at 2.54, 2 at 2.64 and 2 at 2.67 Å)", "Se3 and Se4": "3 Cr at 2.53 to 2.55 Å and 2 Ba at 3.40 to 3.66 Å"}, "shortest_distances_of_other_pairs_Å": {"Cr–Cr": 3.12, "Ba–Ba": 3.77}, "lowest_mixture_of_other_formulas": [{"formula": "Cr3Se4", "space_group": "C2/m", "share_of_atoms": 0.5, "formation_energy_eV_per_atom": -0.826, "structure_is_from": "the Materials Project"}, {"formula": "BaCr2Se4", "space_group": "Pmmn", "share_of_atoms": 0.5, "formation_energy_eV_per_atom": -1.297, "structure_is_by_analogy": true}], "energy_above_that_mixture_meV_per_atom": 25}, "structure": {"cell": {"a": 18.691, "b": 3.765, "c": 8.935, "beta": 105.02}, "sites": [["Ba", "2a", 0, 0, 0], ["Cr", "2d", 0, 0.5, 0.5], ["Cr", "4i", 0.157, 0, 0.4717], ["Cr", "4i", 0.2035, 0, 0.8334], ["Se", "4i", 0.0729, 0, 0.6572], ["Se", "4i", 0.2645, 0, 0.3461], ["Se", "4i", 0.3334, 0, 0.0105], ["Se", "4i", 0.4175, 0, 0.6864]], "relaxed_in": "r²SCAN", "before_relaxation": {"source": "a calculated one from the Alexandria database", "space_group": "C2/m", "cell": {"a": 18.705, "b": 3.787, "c": 8.909, "beta": 104.77}, "sites": [["Ba", "2a", 0, 0, 0], ["Cr", "2d", 0, 0.5, 0.5], ["Cr", "4i", 0.1567, 0, 0.4727], ["Cr", "4i", 0.2035, 0, 0.8327], ["Se", "4i", 0.0723, 0, 0.6591], ["Se", "4i", 0.2645, 0, 0.3468], ["Se", "4i", 0.3329, 0, 0.0106], ["Se", "4i", 0.4165, 0, 0.6851]]}}, "notes_on_the_results": {"notes": ["Through its 10 Se, Ba shares faces with 2 Ba and 2 Cr, edges with 6 Cr, and corners with 14 Cr. Through its 6 Se, Cr1 shares edges with 4 Ba and 6 Cr, and corners with 4 Cr (Cr–Se–Cr 130°). Through its 6 Se, Cr2 shares a face with 1 Cr, edges with 1 Ba and 6 Cr, and corners with 3 Ba and 4 Cr (Cr–Se–Cr 127 to 134°). Through its 6 Se, Cr3 shares faces with 1 Ba and 1 Cr, edges with 4 Cr, and corners with 4 Ba and 6 Cr (Cr–Se–Cr 127 to 134°).", "The relaxed crystal is itself among the listed phases, one from Alexandria."]}, "run_times": {"relaxation_and_ground_state": ["The learned potential PET-OMat, first guess at the structure, which DFT may not use (14 atoms): 10 s on 4 vCPUs (Intel Xeon).", "r²SCAN single point (14 atoms, 36 k-points, spin-polarised): 23 s on 4 vCPUs (AMD EPYC).", "r²SCAN single point, 5 runs (spin-polarised, light settings): from 11 s to 18 s (both of those: 14 atoms, 120 k-points) on 16 vCPUs (AMD EPYC), summing to 70 s.", "r²SCAN relaxation (14 atoms, 144 k-points, spin-polarised, 5 steps): 33 s on 16 vCPUs (AMD EPYC).", "r²SCAN single point, 29 runs (spin-polarised): from 13 s (28 atoms, 60 k-points, light settings) to 2.0 min (56 atoms, 90 k-points) on 16 vCPUs (AMD EPYC), summing to 12 min.", "r²SCAN relaxation, 3 runs (spin-polarised): from 51 s (28 atoms, 80 k-points, 5 steps) to 1.8 min (56 atoms, 40 k-points, 6 steps) on 16 vCPUs, summing to 3.8 min.", "r²SCAN single point with band energies, 2 runs (14 atoms, 360 k-points, spin-polarised): 46 s (bands at 10 k-points) and 91 s (bands at 225 k-points) on 16 vCPUs (AMD EPYC).", "Together these used 5.4 vCPU-hours."]}}